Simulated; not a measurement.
{"formula": "Mg6ZnSb", "space_group": "Amm2", "property": "Bader charges", "method": {"name": "r²SCAN, with Bader's analysis of the density", "program": "our DFT code", "known_error": "In our tests on over 100 crystals, our DFT code's and VASP's mean charges of an element differed by 0.01 e in the median, and by about 0.3 e at most, in perchlorates, where our DFT code's match a calculation with all the electrons."}, "notes": ["Sites are numbered by element in the order of the structure's list, and are given only where an element's atoms differ by 0.05 e or more.", "A Bader charge is not an oxidation state: in a salt it's usually smaller, and in an alloy it also counts how the atoms share the space.", "Our own script averages the atoms' charges, and gives any maximum of the density on a bond between two like atoms of a non-metal or metalloid to those atoms.", "Electrons between the atoms, as in an electride, count as an atom's unless the density has a maximum there.", "The values leave out spin–orbit coupling."], "caution": "The crystal's structure or ground state is in some doubt; see the notes after the results.", "structure": {"cell": {"a": 5.147, "b": 6.131, "c": 10.945}, "sites": [["Mg", "2a", 0, 0, 0], ["Mg", "2b", 0.5, 0, 0.1711], ["Mg", "4d", 0, 0.2508, 0.2463], ["Mg", "4e", 0.5, 0.243, 0.4277], ["Zn", "2a", 0, 0, 0.4662], ["Sb", "2b", 0.5, 0, 0.678]], "relaxed_in": "r²SCAN", "starting_structure": "a calculated one from the Alexandria database"}, "values": {"mean_charges_e": {"Mg": 1.23, "Zn": -2.25, "Sb": -2.55}, "charges_of_unlike_sites_e": {"Mg1": 1.09, "Mg2": 1.15, "Mg3": 1.3, "Mg4": 1.28}, "mean_basin_volumes_Å3": {"Mg": 9.9, "Zn": 39.9, "Sb": 48.6}, "electrons_outside_the_atoms_per_formula_unit": 2.6}, "ground_state": {"method": "r²SCAN", "program": "our DFT code", "energy_above_hull_meV_per_atom": 141, "magnetic_order": "none"}, "notes_on_the_results": {"notes": ["The density has maxima away from the nuclei, whose 2.60 electrons per formula unit belong to no atom.", "The basins leave out 14% of the cell, where the density is under 0.001 electrons per bohr³ or belongs to no atom.", "The remaining notes are on the crystal's structure and ground state.", "Learned potentials relaxed some other structures of this formula and put them higher, and DFT didn't calculate them, so one may still be lower."]}, "run_times": {"this_property": ["Our DFT code, r²SCAN single point with Bader charges (8 atoms, 504 k-points): 27 s on 4 vCPUs (Intel Xeon)."]}}